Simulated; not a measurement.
{"material": "amorphous SiO₂/largely crystalline HfO₂ with an oxide layer of 50% Ca and 50% Nb, at 3.6×10¹⁴ cations/cm²", "family": "thinner and thicker dipole layers between amorphous silica and largely crystalline hafnia", "design": {"dopant": "Ca", "codopant": "Nb", "share": 50, "cations": 4}, "added_cations_1e14_per_cm2": {"Ca": 1.81, "Nb": 1.81}, "method": "Learned potentials made this structure. NEP89 quenched the two films, and PET-MAD relaxed them, and then, with every mass set to 25 u, melted the middle of the stack at 5000 K, held it at 3200 K for 4.5 ps, cooled it to 1400 K in 9 ps and then to 100 K, and relaxed it. r²SCAN at 500 eV (PAW, Γ point, dipole correction) then relaxed it for up to 12 steps, towards 0.12 eV/Å. Atoms tagged 0 stayed where the potentials put them, and those tagged 2 moved as one body. The undoped stacks' and crystalline oxides' values were calculated beforehand in the DFT code, with the same PAW files. A threshold shift is the vacuum step of a blank, which is the same stack with a layer of HfO₂, less this stack's. The blank's layer has as many cations as this one. What HSE06 adds to the blank is taken from a blank with eight. No cell was tested for whether bonds still join the silica to the hafnia.", "check_against_measurements": "At this dose the method failed its check. With La, Al and Y, mean shifts from the blank were 0.165 V off, where predicting no shift gives 0.166, though the three came out in the measured order. From the stack with no layer, which wasn't the check's zero, they were 0.05 V off. The measured values were interpolated or scaled from other doses, and the other elements and quantities are unchecked at this one. No measured shift was compared for Ca. No measured shift was compared for Nb.", "limits": "There is no silicon channel, gate metal or fixed charge, and the layer was put at the interface by hand. The potentials have no explicit long-range electrostatics. PET-MAD's energies favour large dipoles more than r²SCAN's do, so it probably exaggerates differences between layers. The slab's free faces can set its gap. The melt's height is fixed by an assumed volume for each oxide, which the added thickness mostly repeats.", "note": "This is one small glass. Its step scatters from glass to glass by 0.6 to 1.2 V, depending on the layer, so only the mean of many is a prediction. A state's shares are as the DFT code divides it among the atoms, and another division would give other shares.", "zero_of_the_shifts": "The blank only adds HfO₂ to HfO₂, which should shift nothing, yet its vacuum step lies 0.21 ± 0.05 V from that of the stack with no layer, for an unknown cause. So the zero of these shifts is unsure by about that much, and those from the blank were mostly more negative than the measured ones.", "threshold_shift_of_all_cells_V": {"mean": -0.224, "standard_error": 0.067, "cells": 128, "mean_from_the_stack_with_no_layer": -0.011}, "r2SCAN": {"vacuum_step_hafnia_less_silica_eV": -1.268, "slab_gap_eV": 3.538, "highest_filled_state_shares": {"O": 0.95, "Si": 0.0, "Hf": 0.04, "Nb": 0.0, "Ca": 0.0}, "lowest_empty_state_shares": {"O": 0.33, "Si": 0.0, "Hf": 0.07, "Nb": 0.6, "Ca": 0.0}, "threshold_shift_V": -0.061, "largest_force_left_eV_per_angstrom": 0.086, "dopants": {"Ca": {"effective_coordination_number": 5.37, "oxygen_bond_angstrom": 2.349, "share_of_its_oxygens_on_Si": 0.0, "share_of_its_oxygens_on_Hf": 0.91}, "Nb": {"effective_coordination_number": 5.08, "oxygen_bond_angstrom": 1.945, "share_of_its_oxygens_on_Si": 0.0, "share_of_its_oxygens_on_Hf": 0.91}}, "Si_O_Si_bridges": 46, "oxygens_on_one_Si": 4, "O_O_bonds": 0}, "structure_from_the_learned_potentials": {"cell_angstrom": [10.5, 10.5, 28.0], "elements": "O Si O O Si O O O Si O O O Si Si O O Si O O Si Si Si O O O O O O O Si Si O O Si O Si Si O Si O O O O O O O Si O O Si O Si O Si O Si O O O Si O O O Si O O Si Si O O O O O O Hf O O Hf O Hf O Hf O O Hf O O O O O O Hf O O Hf Hf O O Hf O Hf O O O O O O Hf Hf Hf O Hf O Hf Hf O Hf O O O O Hf O O O Hf Hf O O Hf O O O Hf O O Hf O O O Hf O O O Nb O O O Nb O Ca O O O Ca", "tags": "11101001111001111000000001101101110011010000100011111010011010010000101122212222121121212211212111112211211111222112112211221221122212111222122111111111111", "positions_angstrom": [[8.589, 7.109, 13.989], [9.678, 9.58, 12.131], [5.987, 6.193, 9.167], [5.727, 4.44, 7.377], [2.974, 8.083, 11.102], [9.86, 3.636, 5.977], [4.069, 10.345, 7.716], [7.694, 7.831, 10.532], [0.678, 1.693, 11.927], [6.781, 3.815, 9.702], [6.083, 7.686, 12.646], [3.89, 1.062, 5.373], [5.192, 7.603, 6.161], [6.056, 0.991, 10.915], [0.813, 5.009, 10.23], [3.226, 5.714, 9.167], [1.648, 6.125, 9.36], [2.062, 2.992, 5.726], [9.553, 6.292, 6.135], [6.739, 4.906, 8.535], [4.602, 10.347, 6.17], [10.162, 10.208, 6.603], [0.714, 2.523, 7.913], [4.682, 3.587, 5.289], [3.867, 2.398, 7.632], [8.131, 9.375, 12.759], [2.219, 1.472, 12.347], [0.279, 1.008, 5.806], [8.898, 2.279, 9.205], [8.556, 8.683, 9.438], [3.622, 2.554, 6.012], [1.694, 7.51, 10.242], [4.724, 1.224, 11.818], [6.976, 8.624, 11.745], [6.201, 0.14, 6.338], [4.479, 6.776, 9.005], [10.158, 6.995, 13.654], [0.562, 1.47, 10.338], [4.22, 1.172, 8.658], [3.114, 1.168, 9.817], [7.399, 4.626, 5.401], [4.439, 8.884, 5.463], [8.222, 4.952, 7.848], [5.248, 6.187, 5.367], [5.671, 1.271, 9.358], [1.017, 6.368, 7.843], [5.783, 4.693, 5.784], [9.318, 7.638, 8.471], [10.449, 5.779, 12.614], [10.411, 4.594, 11.544], [2.854, 9.66, 11.403], [3.247, 0.715, 11.369], [10.219, 0.547, 12.584], [8.778, 4.847, 6.302], [6.312, 9.919, 11.076], [7.301, 9.563, 6.841], [8.658, 9.953, 6.062], [5.748, 2.152, 14.181], [0.041, 8.402, 12.825], [10.303, 7.266, 7.227], [7.341, 1.902, 11.303], [10.142, 0.188, 8.157], [4.367, 7.405, 7.532], [8.029, 3.039, 10.343], [7.586, 9.566, 8.443], [0.325, 8.695, 6.573], [10.347, 1.604, 8.925], [0.586, 2.57, 6.298], [8.908, 4.18, 11.077], [6.732, 8.081, 6.438], [9.508, 9.526, 10.501], [4.282, 7.907, 10.132], [8.734, 9.388, 20.696], [5.234, 6.665, 20.896], [1.735, 8.139, 22.281], [3.462, 1.591, 15.376], [3.476, 1.744, 22.705], [10.481, 0.303, 21.175], [5.228, 4.136, 20.699], [10.481, 5.552, 21.182], [6.984, 0.149, 18.84], [5.236, 8.139, 22.286], [4.644, 7.549, 17.927], [0.391, 3.23, 12.302], [6.982, 0.301, 21.183], [1.645, 5.166, 16.975], [6.98, 1.741, 22.71], [3.388, 5.26, 19.005], [10.484, 9.434, 22.649], [1.732, 6.665, 20.894], [7.039, 8.156, 18.699], [8.756, 4.109, 18.569], [1.731, 1.415, 20.889], [3.496, 2.706, 18.711], [8.728, 2.888, 22.286], [1.582, 9.164, 18.595], [2.001, 7.707, 17.336], [1.53, 0.07, 17.169], [5.317, 9.238, 18.553], [6.139, 7.758, 15.369], [1.729, 2.887, 22.283], [6.988, 9.435, 22.659], [3.833, 6.199, 15.081], [5.413, 2.18, 16.979], [3.484, 6.995, 22.705], [3.428, 10.286, 19.036], [10.457, 2.698, 19.04], [5.334, 3.744, 18.584], [7.307, 1.376, 17.231], [4.558, 7.682, 13.931], [10.481, 1.74, 22.706], [3.482, 5.552, 21.18], [8.733, 6.666, 20.895], [3.313, 1.211, 17.348], [1.732, 3.97, 18.61], [8.731, 1.418, 20.893], [0.046, 6.566, 17.025], [10.367, 7.985, 18.607], [3.486, 9.437, 22.657], [10.486, 6.993, 22.71], [7.142, 2.776, 18.715], [8.721, 9.144, 18.488], [5.24, 9.386, 20.7], [5.232, 1.414, 20.896], [6.97, 5.199, 19.062], [8.735, 8.139, 22.283], [6.981, 5.55, 21.184], [1.529, 2.505, 17.082], [0.416, 6.866, 15.066], [3.481, 0.301, 21.179], [6.972, 4.183, 22.66], [1.738, 9.386, 20.696], [0.049, 5.267, 19.034], [5.228, 2.889, 22.285], [4.493, 9.686, 13.964], [10.485, 0.043, 19.106], [3.429, 6.259, 17.071], [8.723, 4.138, 20.702], [6.986, 6.991, 22.711], [1.729, 4.136, 20.7], [7.773, 8.639, 14.965], [10.474, 4.183, 22.656], [3.477, 4.186, 22.657], [8.895, 5.4, 17.052], [0.004, 1.455, 17.633], [4.71, 10.228, 16.849], [3.212, 7.33, 12.492], [9.049, 0.154, 17.117], [5.108, 0.655, 14.954], [5.078, 4.865, 16.965], [4.441, 3.708, 15.082], [8.992, 2.596, 16.979], [6.966, 0.086, 15.526], [8.729, 8.092, 16.611], [6.831, 6.498, 17.209]]}, "structure_after_r2SCAN": {"cell_angstrom": [10.5, 10.5, 28.0], "elements": "O Si O O Si O O O Si O O O Si Si O O Si O O Si Si Si O O O O O O O Si Si O O Si O Si Si O Si O O O O O O O Si O O Si O Si O Si O Si O O O Si O O O Si O O Si Si O O O O O O Hf O O Hf O Hf O Hf O O Hf O O O O O O Hf O O Hf Hf O O Hf O Hf O O O O O O Hf Hf Hf O Hf O Hf Hf O Hf O O O O Hf O O O Hf Hf O O Hf O O O Hf O O Hf O O O Hf O O O Nb O O O Nb O Ca O O O Ca", "tags": "11101001111001111000000001101101110011010000100011111010011010010000101122212222121121212211212111112211211111222112112211221221122212111222122111111111111", "positions_angstrom": [[8.573, 7.09, 13.918], [9.677, 9.592, 12.125], [5.99, 6.195, 9.165], [5.727, 4.44, 7.377], [2.954, 8.058, 11.096], [9.86, 3.636, 5.977], [4.069, 10.345, 7.716], [7.73, 7.807, 10.536], [0.692, 1.699, 11.931], [6.79, 3.821, 9.707], [6.076, 7.684, 12.625], [3.89, 1.062, 5.373], [5.192, 7.603, 6.161], [6.06, 0.955, 10.892], [0.821, 4.973, 10.193], [3.234, 5.704, 9.159], [1.652, 6.105, 9.348], [2.062, 2.992, 5.726], [9.553, 6.292, 6.135], [6.739, 4.906, 8.535], [4.602, 10.347, 6.17], [10.162, 10.208, 6.603], [0.714, 2.523, 7.913], [4.682, 3.587, 5.289], [3.867, 2.398, 7.632], [8.132, 9.381, 12.748], [2.224, 1.429, 12.345], [0.279, 1.008, 5.806], [8.88, 2.253, 9.179], [8.561, 8.684, 9.437], [3.622, 2.554, 6.012], [1.679, 7.476, 10.244], [4.724, 1.14, 11.796], [6.994, 8.604, 11.734], [6.201, 0.14, 6.338], [4.479, 6.776, 9.005], [10.147, 6.983, 13.607], [0.558, 1.499, 10.341], [4.22, 1.172, 8.658], [3.109, 1.163, 9.81], [7.399, 4.626, 5.401], [4.439, 8.884, 5.463], [8.222, 4.952, 7.848], [5.248, 6.187, 5.367], [5.674, 1.27, 9.343], [1.017, 6.368, 7.843], [5.783, 4.693, 5.784], [9.318, 7.638, 8.471], [10.448, 5.794, 12.546], [10.435, 4.576, 11.518], [2.803, 9.636, 11.371], [3.236, 0.675, 11.351], [10.21, 0.563, 12.577], [8.778, 4.847, 6.302], [6.351, 9.889, 11.026], [7.301, 9.563, 6.841], [8.658, 9.953, 6.062], [5.727, 2.088, 14.116], [0.04, 8.418, 12.827], [10.303, 7.266, 7.227], [7.33, 1.883, 11.288], [10.142, 0.188, 8.157], [4.367, 7.405, 7.532], [8.027, 3.013, 10.329], [7.586, 9.566, 8.443], [0.325, 8.695, 6.573], [10.347, 1.604, 8.925], [0.586, 2.57, 6.298], [8.941, 4.116, 11.073], [6.732, 8.081, 6.438], [9.513, 9.537, 10.496], [4.27, 7.897, 10.137], [8.715, 9.235, 20.663], [5.216, 6.512, 20.862], [1.717, 7.986, 22.248], [3.47, 1.54, 15.373], [3.458, 1.591, 22.671], [10.463, 0.15, 21.141], [5.209, 3.983, 20.665], [10.463, 5.399, 21.148], [6.981, 0.021, 18.82], [5.218, 7.986, 22.252], [4.613, 7.468, 17.881], [0.46, 3.246, 12.309], [6.964, 0.148, 21.149], [1.629, 5.066, 16.938], [6.962, 1.588, 22.677], [3.378, 5.138, 18.961], [10.466, 9.282, 22.615], [1.714, 6.512, 20.86], [7.02, 8.038, 18.64], [8.733, 3.999, 18.534], [1.713, 1.262, 20.856], [3.492, 2.586, 18.674], [8.71, 2.735, 22.252], [1.568, 9.051, 18.556], [1.983, 7.606, 17.295], [1.508, -0.038, 17.138], [5.302, 9.134, 18.525], [6.144, 7.718, 15.343], [1.71, 2.734, 22.249], [6.969, 9.282, 22.625], [3.844, 6.145, 15.058], [5.443, 2.13, 16.92], [3.466, 6.842, 22.671], [3.405, 10.16, 18.998], [10.441, 2.565, 19.033], [5.326, 3.634, 18.537], [7.293, 1.277, 17.23], [4.557, 7.652, 13.922], [10.462, 1.587, 22.673], [3.464, 5.399, 21.146], [8.715, 6.513, 20.861], [3.281, 1.104, 17.32], [1.715, 3.859, 18.569], [8.713, 1.265, 20.859], [0.034, 6.472, 16.977], [10.353, 7.873, 18.564], [3.468, 9.284, 22.623], [10.467, 6.84, 22.676], [7.128, 2.651, 18.722], [8.701, 9.024, 18.45], [5.221, 9.233, 20.666], [5.214, 1.261, 20.863], [6.949, 5.081, 19.015], [8.717, 7.986, 22.249], [6.963, 5.398, 21.15], [1.501, 2.401, 17.064], [0.392, 6.803, 15.021], [3.463, 0.148, 21.146], [6.954, 4.03, 22.626], [1.72, 9.233, 20.662], [0.033, 5.134, 19.002], [5.21, 2.736, 22.251], [4.456, 9.642, 13.956], [10.467, -0.078, 19.069], [3.415, 6.159, 17.039], [8.704, 3.985, 20.668], [6.968, 6.838, 22.677], [1.71, 3.983, 20.666], [7.775, 8.598, 14.945], [10.456, 4.03, 22.622], [3.459, 4.033, 22.623], [8.887, 5.305, 17.026], [-0.016, 1.338, 17.619], [4.742, 10.183, 16.84], [3.202, 7.315, 12.489], [9.038, 0.043, 17.08], [5.114, 0.609, 14.935], [5.066, 4.774, 16.925], [4.449, 3.668, 15.015], [8.969, 2.497, 16.976], [6.966, 0.028, 15.484], [8.725, 7.999, 16.564], [6.814, 6.395, 17.146]]}, "run_times": ["melt and quench of 2 cells with the learned potential PET-MAD, 64 runs (155 atoms): 2,238 to 5,243 s each on 4 vCPUs (AMD EPYC, Intel Xeon).", "r²SCAN relaxation, 128 runs (155 atoms): 98 to 640 s each on 16 vCPUs (AMD EPYC, Intel Xeon).", "HSE06 single point, 4 runs (155 atoms): 400 to 647 s each on 16 vCPUs (AMD EPYC)."]}